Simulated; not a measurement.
{"formula": "C12H17NO3S", "space_group": "P-1", "property": "Bader charges", "method": {"name": "r²SCAN+rVV10, with Bader's analysis of the density", "program": "our DFT code", "known_error": "In our tests on over 100 crystals, our DFT code's and VASP's mean charges of an element differed by 0.01 e in the median, and by about 0.3 e at most, in perchlorates, where our DFT code's match a calculation with all the electrons."}, "notes": ["Sites are numbered by element in the order of the structure's list, and are given only where an element's atoms differ by 0.05 e or more.", "A Bader charge is not an oxidation state: in a salt it's usually smaller, and in an alloy it also counts how the atoms share the space.", "Our own script averages the atoms' charges, and gives any maximum of the density on a bond between two like atoms of a non-metal or metalloid to those atoms.", "The remaining notes are on the crystal's structure and ground state.", "In a crystal of molecules, the gap in r²SCAN+rVV10 was typically 35 to 45% narrower than by G₀W₀ in our tests."], "structure": {"cell": {"a": 8.002, "b": 9.281, "c": 9.407, "alpha": 85.17, "beta": 72.47, "gamma": 64.83}, "sites": [["C", "2i", -0.0007, 0.3884, 0.207], ["C", "2i", -0.0027, 0.799, 0.5449], ["C", "2i", 0.1389, 0.2641, 0.4043], ["C", "2i", 0.1379, 0.3562, 0.2796], ["C", "2i", 0.1367, 0.6744, 0.74], ["C", "2i", 0.1363, 0.7689, 0.6169], ["C", "2i", 0.1792, 0.1516, 0.7919], ["C", "2i", 0.2675, 0.92, 0.124], ["C", "2i", 0.3972, 0.0951, 0.7402], ["C", "2i", 0.454, 0.331, 0.6818], ["C", "2i", 0.4805, 0.8084, 0.0903], ["C", "2i", 0.4819, 0.5469, 0.2844], ["H", "2i", -0.0049, 0.8724, 0.4489], ["H", "2i", -0.0033, 0.4619, 0.1113], ["H", "2i", 0.1096, 0.2552, 0.7323], ["H", "2i", 0.1202, 0.1853, 0.9111], ["H", "2i", 0.143, 0.0554, 0.7727], ["H", "2i", 0.1807, 0.8684, 0.2047], ["H", "2i", 0.2459, 0.2435, 0.4612], ["H", "2i", 0.223, 0.9379, 0.0229], ["H", "2i", 0.2462, 0.4022, 0.2381], ["H", "2i", 0.2363, 0.0354, 0.1712], ["H", "2i", 0.2446, 0.8156, 0.5788], ["H", "2i", 0.3774, 0.5896, 0.2208], ["H", "2i", 0.4261, 0.5002, 0.3898], ["H", "2i", 0.4299, 0.1441, 0.9931], ["H", "2i", 0.4534, 0.0693, 0.6196], ["H", "2i", 0.4669, -0.0141, 0.7932], ["H", "2i", 0.5117, 0.6936, 0.0433], ["O", "2i", 0.2577, 0.5785, 0.975], ["O", "2i", 0.387, 0.7506, 0.8021], ["O", "2i", 0.4035, 0.3423, 0.5679], ["N", "2i", 0.4546, 0.2142, 0.7765], ["S", "2i", 0.322, 0.6248, 0.8244]], "relaxed_in": "r²SCAN+rVV10", "starting_structure": "a measured one from the Crystallography Open Database"}, "values": {"mean_charges_e": {"C": 0.14, "H": 0.06, "O": -1.33, "N": -1.28, "S": 2.62}, "charges_of_unlike_sites_e": {"C1": -0.02, "C2": -0.03, "C3": -0.04, "C4": -0.01, "C5": -0.22, "C6": -0.02, "C7": -0.02, "C8": -0.02, "C9": 0.36, "C10": 1.53, "C11": 0.36, "C12": -0.22, "H1": 0.05, "H2": 0.09, "H3": 0.02, "H4": 0.02, "H5": 0.02, "H6": 0.0, "H7": 0.11, "H8": 0.05, "H9": 0.08, "H10": 0.01, "H11": 0.1, "H12": 0.09, "H13": 0.17, "H14": 0.03, "H15": 0.04, "H16": 0.05, "H17": 0.07, "O1": -1.38, "O2": -1.37, "O3": -1.24}, "mean_basin_volumes_Å3": {"C": 9.9, "H": 6.3, "O": 17.6, "N": 11.3, "S": 6.9}}, "ground_state": {"method": "r²SCAN+rVV10", "program": "our DFT code", "energy_above_hull_meV_per_atom": 169, "magnetic_order": "none"}, "notes_on_the_results": {"notes": ["The remaining notes are on the crystal's structure and ground state.", "Its volume ends 8% smaller than in the measured structure from which it began. The calculation leaves out thermal and zero-point expansion."]}, "run_times": {"this_property": ["Our DFT code, r²SCAN+rVV10 single point with Bader charges (68 atoms, 75 k-points): 31 s on 16 vCPUs (AMD EPYC)."]}}